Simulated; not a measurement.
{"formula": "YRh2Si", "space_group": "Cmcm", "property": "optical response and colour of a metal", "method": {"name": "r²SCAN", "program": "dft", "known_error": "In our tests on 21 metals, its reflectance near 633 nm missed the measured one by 4 percentage points in the median, but by 19 to 28 in copper, TiN and AuAl₂, and in an earlier test by 38 in VN."}, "notes": ["The spectrum is that of independent particles, without local fields or spin–orbit coupling. The free electrons' damping isn't calculated, but taken as 0.1 eV. The transitions between bands are smeared by 0.1 eV, and their lifetimes, which would smooth peaks and dips, are left out.", "A reflectance is a flat surface's at normal incidence, and the colour is that of its mirror reflection in daylight. They and ε are means over polarisations. The film is free-standing and has that mean ε, and the sunlight is AM1.5G. The sphere is far smaller than the wavelength, and a value for a range is a mean over photon energy.", "The lowest plasmon is taken as the first energy at which ε₁ rises through zero with an ε₂ under 2, or under 5 if that zero is sharp. The strongest peak of energy loss can lie far higher. Over 8 eV ε₁ often grazes zero, so the plasmon can be many eV wide, and another zero could have counted. Its energy hasn't been tested against measurement."], "values": {"unscreened_plasma_energy_of_free_electrons_eV": 3.56, "least_unscreened_plasma_energy_over_polarisations_eV": 2.95, "polarisation_of_plasmon_and_onset": "along c", "lowest_plasmon_eV": 13.86, "interband_onset_eV": null, "reflectance_percent": {"450 nm": 55, "550 nm": 56, "633 nm": 60, "650 nm": 60}, "permittivity_at_633_nm": {"ε1": -1.8, "ε2": 25}, "interband_ε2": {"0.5 eV": 45, "0.75 eV": 34, "1 eV": 28, "1.25 eV": 29, "1.5 eV": 31, "2 eV": 24, "3 eV": 12, "5 eV": 7.6}, "plasmonic_quality_−ε1/ε2_at_633_nm": 0.07, "colour_CIELAB": {"L*": 80, "a*": 3, "b*": 2, "C*": 3}, "sunlight_absorbed_by_an_opaque_piece_percent": 42, "daylight_through_a_10_nm_film_percent": 22, "width_of_hyperbolic_range_eV": 0.0, "absorption_of_a_small_sphere_in_water_um2_per_um3": {"400 to 700 nm": 16, "700 to 1350 nm": 4.3}, "mean_interband_ε2_from_800_to_2500_nm": 32}, "structure": {"cell": {"a": 3.986, "b": 17.412, "c": 4.044}, "sites": [["Y", "4c", 0, 0.0979, 0.25], ["Rh", "4c", 0, 0.455, 0.25], ["Rh", "4c", 0, 0.7498, 0.25], ["Si", "4c", 0, 0.3228, 0.25]], "relaxed_in": "r²SCAN", "starting_structure": "a guess, made by putting other elements into another crystal's structure, and relaxing or resizing it with learned potentials"}, "ground_state": {"method": "r²SCAN", "program": "dft", "energy_above_hull_meV_per_atom": 0, "magnetic_order": "none"}, "notes_on_the_results": {"notes": ["The free electrons' plasma energy is 3.56 eV (2.9 along a, 3.7 along b and 4.0 along c). The plasmon is given for light polarised along c, where the crystal conducts best. That polarisation's ε₁ first rises through zero at 0.70 eV, but with an ε₂ of 33 that is too damped to count as a plasmon. The lowest zero that is sharp, or has little loss, is the plasmon at 13.86 eV.", "For light polarised along c, the ε₂ of the transitions between bands is already over 1 at 0.3 eV, the lowest energy that is looked at, so no onset is given. A clear window, in which it stays under 1 just above the plasmon, is looked for only where the plasmon lies under 5 eV.", "At 633 nm, by axis, ε is 6.6 + 31i along a, −7.4 + 23i along b and −4.7 + 21i along c. Depending on the polarisation, it reflects 58% along a, 63% along b and 59% along c, a contrast of 5 points.", "The absorption of a small sphere of it in water has no strong, clear peak between 0.5 and 5 eV, but rises to 58 μm² per μm³ by 5 eV. The sphere's plasmon needs ε₁ near −3.5 and a small ε₂.", "From 3.66 eV to 5.18 eV, ε₁ is negative for one polarisation and positive for another, and that is the widest of several such stretches. But to count as hyperbolic it has to be larger in size than ε₂ in both, and no such range is 0.05 eV wide. Within that stretch it comes nearest at 4.39 eV, where ε is 1.6 + 7.5i along a, −1.3 + 5.7i along b and −0.63 + 6.2i along c."]}, "run_times": {"this_property": ["r²SCAN single point with independent-particle optics (8 atoms, 432 k-points, 122 bands, k·p interpolation between the k-points): 1.7 min on 4 vCPUs (AMD EPYC)."]}}